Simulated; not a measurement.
{"formula": "TlGeF5", "space_group": "C2/c", "property": "spin–orbit splittings at the band edges", "method": {"name": "r²SCAN with spin–orbit coupling", "program": "dft", "known_error": "In our tests on 11 semiconductors with no atom heavier than tellurium, r²SCAN's split-off energies were typically 5% under the measured ones (in Carrier and Wei, arXiv:cond-mat/0403409), while its gaps are usually too narrow, and its spin splittings have had only one test against measurement (Sakano et al., arXiv:1205.3005)."}, "notes": ["The bands, and so the gap, were made self-consistent with spin–orbit coupling, with no atom moved.", "The crystal has an inversion, which with time reversal keeps every level twofold, so no band's spins are split.", "Coordinates of k are in the reciprocal axes of the conventional cell.", "The remaining notes are on the crystal's structure and ground state.", "Without spin–orbit coupling, the gap in r²SCAN of a halide of Tl or Pb is typically about 10% too narrow.", "With spin–orbit coupling a gap in r²SCAN is usually too narrow, so it needn't be nearer the real one than the gap without."], "structure": {"cell": {"a": 7.711, "b": 7.693, "c": 7.398, "beta": 92.88}, "sites": [["Tl", "4e", 0, 0.4747, 0.25], ["Ge", "4a", 0, 0, 0], ["F", "4e", 0, 0.0655, 0.25], ["F", "8f", 0.0573, 0.2159, 0.5574], ["F", "8f", 0.2225, 0.0548, 0.9967]], "relaxed_in": "r²SCAN", "starting_structure": "a calculated one from the Alexandria database"}, "values": {"r²SCAN_gap_without_the_coupling_eV": 4.91, "r²SCAN_gap_with_the_coupling_eV": 4.81, "valence_top_at": "near k = (0.59, 0.01, 0.02)", "conduction_bottom_at": "zone-boundary point k = (0.5, 0.5, 0)", "valence_spin_splitting_meV": 0, "valence_spin_splitting_coefficient_α_eV_Å": 0, "conduction_spin_splitting_meV": 0, "conduction_spin_splitting_coefficient_α_eV_Å": 0}, "ground_state": {"method": "r²SCAN", "program": "dft", "energy_above_hull_meV_per_atom": 0, "magnetic_order": "none"}, "notes_on_the_results": {"notes": ["Without the coupling, neither edge is a threefold level that lies clear of the other bands, so no split-off energy is given."]}, "run_times": {"this_property": ["r²SCAN+SOC single point with band energies (14 atoms, 45 k-points, with a search for the band edges over many further k-points): 13 s on 16 vCPUs (AMD EPYC)."]}}